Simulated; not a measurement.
{"title": "Selective deposition: binding and first reactions of Ru(tmm)(CO)₃ [tricarbonyl(trimethylenemethane)ruthenium] on amorphous SiO₂ with 4.1 Si–CH₃ per nm²", "notation": "A star marks what is bound to the surface. tmm is trimethylenemethane and CO is carbonyl.", "series": [{"series": "Selective deposition: Ru(tmm)(CO)₃ [tricarbonyl(trimethylenemethane)ruthenium] on each surface", "what_changes": "the surface"}, {"series": "Selective deposition: each precursor on amorphous SiO₂ with 4.1 Si–CH₃ per nm²", "what_changes": "the precursor"}], "method": {"slab": "The slab was cut from a glass that the learned potential PET-MAD-S 1.6 quenched from the melt, and that r²SCAN+rVV10 relaxed to zero stress. Its lower part is held, and the cut bonds there are capped with H or OH. That potential chose which silanols to condense, and annealed the top, and r²SCAN+rVV10 then chose among several forms. CH₃ took the place of every silanol's OH, and one Si bears two. For this record DFT relaxed all but the 34 held atoms of the slab's 113 (Si₂₉C₆H₂₄O₅₄), in a periodic cell of 12.05 by 12.04 Å at 91° (1.45 nm²) that is 32.5 Å high.", "dft": "Plane-wave PAW DFT in our DFT code, with a cutoff of 540 eV (around which the plane waves fade out), the Γ point alone, Gaussian smearing of 0.01 eV and a dipole correction. Each gas is one molecule in a box, at the same cutoff. Structures were converged on r²SCAN+rVV10's own forces, to 0.03 eV/Å unless a doubt says otherwise, by our optimiser, in which a learned potential only chooses the next point. Each energy is then a single point with a search for lower electronic states, magnetic ones included. The values in HSE06-D3(BJ), optB88-vdW, rev-vdW-DF2 and ωB97M-V are such single points on r²SCAN+rVV10's structures, and not those methods' own minima or saddles. VASP 6.6.1 repeated r²SCAN+rVV10's single points, with its own PAW datasets and a cutoff of 600 eV.", "search_for_poses": "Poses of the whole molecule were proposed by the learned potential PET-MAD-S 1.6.0 and another learned potential, from 240 starts and by brief heating. DFT relaxed 7 of the lowest. The bound state is the lowest that stayed whole, of those and of the reactions' own starts, and a lower one may exist.", "search_for_reactions": "The sorts of reaction were chosen by rule, from the molecule's groups and the face's sites. Each was searched with the potential PET-MAD (PET-MAD-S 1.6, learned from r²SCAN without spin), with D3(BJ) added, from many docked starts at a few sites of each kind and from the lowest poses, by climbing from half-made bonds and by driving them. A second search with a learned potential proposed further paths. DFT followed the likeliest paths of the likeliest sorts, going by their tops and by how firmly their products are held. A product is its own path's, and a lower one may lie at another site. A saddle has a negative curvature in DFT, and was followed down on both sides. No barrier was searched for between the gas, the bound state and a path's own start. A lower path, or another reaction altogether, may exist.", "warnings": "The optimiser's points go through the program's interface for dynamics, which can warn of a trajectory's energy whenever the search jumps to an unrelated structure. A real change of electronic state at a given structure shows against its single point, and is then listed as a doubt.", "states": "All of these are r²SCAN+rVV10's, unless a key names another method. An atom's number is its place in the cell, and a bonded neighbour is any atom within about 1.3 times the sum of the covalent radii, which at a saddle can be a mere contact. Energies count from the surface before the step, with any arriving gas far away. An imaginary wavenumber is from DFT's curvature along a direction that the optimiser's model gave, so its size is a lower limit. A slab's gap and edges are those of the whole thin slab at its k-points, surface states and underside included, so they aren't the material's own. Where a molecule has no bound empty level, its LUMO is a state of its box. The dipole is the whole cell's, and is positive where its positive end is on top. Lists of vibrations hold the other atoms still, and so can give a smaller imaginary one. Positions are those of the molecule and the atoms that hold it, with the vacuum along +z."}, "known_errors": ["This method's transition states missed our check against measurements: r²SCAN+rVV10 put 18 of 19, mostly of small molecules on silicon and metals, lower against the gas than experiments do, and was off by 0.38 eV on average (76% of their mean size, or 3.7 decades in a rate at 250 °C), and rev-vdW-DF2 by 0.30 eV (59%). A second check judged r²SCAN+rVV10's mean errors by pass marks that we fixed beforehand. Its measurements are mostly of small molecules, and its desorptions mostly of weakly bound ones, near 200 K. The 55 free-energy barriers to desorption from metals were 22% off, mostly too high, which passes, but is no better than guessing one value for all (rev-vdW-DF2 was 30% off, mostly too low, and misses). Without Au and Ag r²SCAN+rVV10's error is 32%, which would miss. The 31 on bare oxides and graphite were 18% off, which passes (rev-vdW-DF2 was 29% off, and misses). The 20 prefactors of desorption were 1.5 decades off, mostly too high, which only just passes, but is no better than guessing one value for all. The 16 free-energy barriers to a first reaction on metals were 26% off, mostly too low, which misses (rev-vdW-DF2 was 26% off, mostly too low, and misses). The 14 free-energy barriers to a layer's decomposition on metals were 51% off, mostly too high, which misses, and is no better than guessing one value for all (rev-vdW-DF2 was 50% off, and misses). The worst was four times too high, in a perfect layer that left its fragments no free site, and 3 more layers gave no value. The 10 chances that a precursor reacts at a collision were 4.2 decades off, too high in 8, which misses, and is no better than guessing one value for all (rev-vdW-DF2 was 4.0 decades off, too high in 8, and misses). About half of those references are our estimates from the dose that saturates a face, whereas the calculation is for its best site. The 12 chances that H₂ or CH₄ reacts at a collision with a metal were 1.6 decades off, too high in 12, which passes (rev-vdW-DF2 was 1.0 decades off, too high in 10, and passes). The 43 full layers' densities were 27% off, which misses. On metals the outcome was right for 42 of 43 molecules that react on heating, and 18 of 27 that leave whole, which misses. Another 5 of its slowest cases hadn't ended. No rate was checked for a precursor of Mo, Ru or Hf, on a native oxide, or for any precursor on a layer.", "In r²SCAN+rVV10, 39 bound states moved by 0.02 eV on average (1% of the binding), and by 0.2 eV at most. The tops of 34 fastest reactions moved by 0.11 eV (11% of the barrier): four were lower by 0.1 to 0.5 eV, and three were higher, the worst by 0.8 and 1.2 eV. Once a slower reaction's top fell by 0.5 eV, which made it the fastest. Both searches share their potentials and their rules for sites, so they can miss the same path.", "Outside the rates, energies are electronic ones, extrapolated to no smearing, with no zero-point, thermal or entropy terms and no spin–orbit coupling. They hold for this slab and coverage, and the slab's size wasn't varied for this case.", "The face is one ideal slab, without steps, defects or impurities other than any that its description names, and it carries one such molecule in each cell.", "These are calculated steps on ideal slabs, and no forecast of whether or where a film grows, even where the methods agree. A rule that we built on such steps called 22 of 50 published cases of selective deposition rightly (44%), where always saying “no selectivity” gets 25.", "The methylated SiO₂ slab may not be in its lowest form. "], "doubts": ["This is one patch of 1.5 nm² of one glass, whose sites differ from each other and from other patches'. It has strained small rings, and hollows about 5 Å deep. Its CH₃ are crowded, so taking one off can also release strain."], "binding": {"value": {"quantity": "adsorption energy, which is negative where it binds. With its sign turned it's the barrier to desorption, if none lies in the way of adsorption", "eV": {"r²SCAN+rVV10": -0.54, "HSE06-D3(BJ)": -0.63, "optB88-vdW": -0.71, "rev-vdW-DF2": -0.48, "ωB97M-V": -0.58, "r²SCAN+rVV10 in VASP": -0.55}, "agreement": "The slab's 5 methods with dispersion agree on the sign, and span 0.23 eV, or 43% of r²SCAN+rVV10's value."}, "relaxed_poses_above_the_lowest_in_r²SCAN+rVV10_eV": "0.00, 0.00, 0.00, 0.00, 0.11, 0.53 (it reacted), 0.65 (it reacted). These are the relaxations' own energies, before any search for a lower magnetic state.", "held_by": "no bond or hydrogen bond, going by distances", "shortest_distances_Å": {"its H to the face's Si": 3.1}, "states": {"the surface alone": {"bonded_neighbours_Å": {"Si69": "O77 1.61, O76 1.62, O58 1.67, C102 1.83", "O76": "Si67 1.60, Si69 1.62"}, "bader_charges_e": {"Si69": 3.24, "O76": -1.67}, "gap_eV": {"r²SCAN+rVV10": 6.15, "HSE06-D3(BJ)": 6.98}, "band_edges_from_the_vacuum_eV": {"r²SCAN+rVV10": {"highest_filled": -7.25, "lowest_empty": -1.11}, "HSE06-D3(BJ)": {"highest_filled": -7.93, "lowest_empty": -0.94}}, "dipole_e_Å": 0.12}, "the free molecule": {"bonded_neighbours_Å": {"Ru114": "C127 1.91, C125 1.91, C129 1.91, C116 2.08, C115 2.24, C118 2.24, C117 2.24", "H120": "C115 1.08"}, "bader_charges_e": {"Ru114": 0.9, "H120": 0.03}, "homo_lumo_gap_eV": {"r²SCAN+rVV10": 5.03, "HSE06-D3(BJ)": 5.85}}, "the bound molecule": {"bonded_neighbours_Å": {"Si69": "O77 1.61, O76 1.62, O58 1.66, C102 1.83", "O76": "Si67 1.60, Si69 1.62", "Ru114": "C129 1.91, C127 1.91, C125 1.92, C116 2.08, C118 2.24, C115 2.24, C117 2.25", "H120": "C115 1.08"}, "bader_charges_e": {"Si69": 3.24, "O76": -1.68, "Ru114": 0.9, "H120": 0.06, "sum over the atoms from the gas": -0.01}, "gap_eV": {"r²SCAN+rVV10": 4.93, "HSE06-D3(BJ)": 5.75}, "dipole_e_Å": 0.1}}, "vibrations": {"method": "r²SCAN+rVV10, harmonic, with imaginary wavenumbers written as negative", "moving_atoms": "C7H6O3Ru", "zero_point_energy_less_the_reactants_eV": 0.01, "wavenumbers_per_cm": [3234, 3226, 3219, 3130, 3127, 3125, 2107, 2042, 2027, 1505, 1492, 1492, 1369, 1369, 1049, 1047, 992, 969, 930, 906, 900, 829, 824, 795, 768, 567, 557, 552, 486, 483, 474, 472, 466, 442, 434, 431, 392, 352, 347, 109, 105, 96, 89, 83, 80, 49, 37, 31, 30, 22, 13]}, "positions_Å": "O58 5.88 11.23 12.74; Si67 3.38 10.31 13.93; Si69 5.99 11.19 14.40; O76 4.56 10.68 14.95; O77 6.03 12.71 14.94; C102 7.30 10.08 15.05; Ru114 2.94 13.89 18.03; C115 4.59 12.37 18.14; C116 3.36 11.99 18.77; C117 2.28 11.74 17.87; C118 3.03 12.72 19.95; H119 5.42 12.68 18.78; H120 4.84 11.96 17.18; H121 1.29 11.56 18.28; H122 2.49 11.29 16.91; H123 2.06 12.56 20.40; H124 3.82 13.03 20.61; C125 3.06 14.25 16.15; O126 3.15 14.46 15.03; C127 3.97 15.39 18.61; O128 4.61 16.27 18.97; C129 1.22 14.65 18.34; O130 0.18 15.08 18.58"}, "reactions": [{"sort": "loss of its CO to the gas", "equation": "Ru(tmm)(CO)₃ → Ru(tmm)(CO)₂* + CO", "reacting_bonds": {"where_the_path's_search_began": "at an O atom bonded to two Si", "bonds_to_form": ["Ru114–O80"], "bonds_to_break": ["Ru114–C127"]}, "outcome": "Two saddles were found on the path.", "doubts": ["Some of these results are doubtful; see the notes after them."], "values": [{"quantity": "barrier, from the bound molecule to the highest saddle", "eV": {"r²SCAN+rVV10": 1.92, "HSE06-D3(BJ)": 1.81, "optB88-vdW": 1.76, "rev-vdW-DF2": 1.85, "ωB97M-V": 1.63, "r²SCAN+rVV10 in VASP": 1.92}, "agreement": "The slab's 5 methods with dispersion span 0.29 eV, or 15% of r²SCAN+rVV10's value."}, {"quantity": "energy of the highest saddle, from the reactants apart", "eV": {"r²SCAN+rVV10": 1.38, "HSE06-D3(BJ)": 1.18, "optB88-vdW": 1.04, "rev-vdW-DF2": 1.37, "ωB97M-V": 1.05, "r²SCAN+rVV10 in VASP": 1.37}, "agreement": "The slab's 5 methods with dispersion agree on the sign, and span 0.34 eV, or 25% of r²SCAN+rVV10's value."}, {"quantity": "reaction energy with all the products on the surface, from the reactants apart", "eV": {"r²SCAN+rVV10": 0.94, "HSE06-D3(BJ)": 0.8, "optB88-vdW": 0.67, "rev-vdW-DF2": 1.0, "ωB97M-V": 0.61, "r²SCAN+rVV10 in VASP": 0.94}, "agreement": "The slab's 5 methods with dispersion agree on the sign, and span 0.39 eV, or 41% of r²SCAN+rVV10's value."}, {"quantity": "reaction energy with the by-product in the gas, from the reactants apart", "eV": {"r²SCAN+rVV10": 1.16, "HSE06-D3(BJ)": 1.06, "optB88-vdW": 0.97, "rev-vdW-DF2": 1.21, "ωB97M-V": 0.83, "r²SCAN+rVV10 in VASP": 1.15}, "agreement": "The slab's 5 methods with dispersion agree on the sign, and span 0.38 eV, or 33% of r²SCAN+rVV10's value."}, {"quantity": "desorption energy of the by-product, which includes the surface's relaxation afterwards, with no barrier searched for", "eV": {"r²SCAN+rVV10": 0.21, "HSE06-D3(BJ)": 0.26, "optB88-vdW": 0.31, "rev-vdW-DF2": 0.21, "ωB97M-V": 0.23, "r²SCAN+rVV10 in VASP": 0.21}, "agreement": "The slab's 5 methods with dispersion agree on the sign, and span 0.10 eV, or 48% of r²SCAN+rVV10's value."}], "notes": ["Where two minima follow each other on the path, the saddle between them wasn't located. They can differ in conformation or in bonding."], "states": [{"state": "the path's start", "is": "a minimum", "energy_eV": -0.42, "lengths_Å": {"Ru114–O80": 5.71, "Ru114–C127": 1.91}, "bonded_neighbours_Å": {"O80": "Si75 1.61, Si79 1.64", "Ru114": "C129 1.91, C127 1.91, C125 1.92, C116 2.08, C115 2.24, C118 2.24, C117 2.24", "C127": "O128 1.14, Ru114 1.91"}, "bader_charges_e": {"O80": -1.68, "Ru114": 0.9, "C127": 1.01, "sum over the atoms from the gas": -0.01}, "gap_eV": {"r²SCAN+rVV10": 4.99, "HSE06-D3(BJ)": 5.82}, "dipole_e_Å": 0.14}, {"state": "saddle 1", "is": "a saddle", "energy_eV": 1.29, "lengths_Å": {"Ru114–O80": 5.27, "Ru114–C127": 2.99}, "angles_deg": {"C127–Ru114–O80": 86}, "imaginary_wavenumber_per_cm": 88, "bonded_neighbours_Å": {"O80": "Si75 1.61, Si79 1.64", "Ru114": "C125 1.88, C129 1.88, C116 2.07, C117 2.12, C115 2.26, C118 2.29", "C127": "O128 1.13"}, "bader_charges_e": {"O80": -1.68, "Ru114": 0.87, "C127": 1.18}, "gap_eV": {"r²SCAN+rVV10": 3.1, "HSE06-D3(BJ)": 4.04}, "dipole_e_Å": -0.03}, {"state": "intermediate 1", "is": "a minimum", "energy_eV": 1.05, "lengths_Å": {"Ru114–O80": 5.25, "Ru114–C127": 4.67}}, {"state": "intermediate 2", "is": "a minimum", "energy_eV": 1.13, "lengths_Å": {"Ru114–O80": 3.52, "Ru114–C127": 5.49}}, {"state": "saddle 2", "is": "a saddle", "energy_eV": 1.38, "lengths_Å": {"Ru114–O80": 3.13, "Ru114–C127": 5.94}, "angles_deg": {"C127–Ru114–O80": 96}, "imaginary_wavenumber_per_cm": 26, "bonded_neighbours_Å": {"O80": "Si75 1.61, Si79 1.65", "Ru114": "C125 1.88, C129 1.88, C116 2.07, C117 2.12, C115 2.26, C118 2.27", "C127": "O128 1.13"}, "bader_charges_e": {"O80": -1.68, "Ru114": 0.83, "C127": 1.21}, "gap_eV": {"r²SCAN+rVV10": 3.05, "HSE06-D3(BJ)": 3.99}, "dipole_e_Å": -0.19}, {"state": "the path's end", "is": "a minimum", "energy_eV": 0.94, "lengths_Å": {"Ru114–O80": 2.35, "Ru114–C127": 7.24}, "bonded_neighbours_Å": {"O80": "Si75 1.64, Si79 1.68, Ru114 2.35", "Ru114": "C129 1.88, C125 1.88, C116 2.07, C117 2.14, C115 2.26, C118 2.27, O80 2.35", "C127": "O128 1.13"}, "bader_charges_e": {"O80": -1.66, "Ru114": 0.89, "C127": 1.21}, "gap_eV": {"r²SCAN+rVV10": 3.74, "HSE06-D3(BJ)": 4.66}, "dipole_e_Å": -0.19}, {"state": "the surface after the step", "is": "a minimum", "lengths_Å": {"Ru114–O80": 2.35}, "bonded_neighbours_Å": {"O80": "Si75 1.64, Si79 1.68, Ru114 2.35", "Ru114": "C125 1.88, C129 1.88, C116 2.07, C117 2.14, C115 2.26, C118 2.27, O80 2.35"}, "bader_charges_e": {"O80": -1.66, "Ru114": 0.89}, "gap_eV": {"r²SCAN+rVV10": 3.75, "HSE06-D3(BJ)": 4.66}, "band_edges_from_the_vacuum_eV": {"r²SCAN+rVV10": {"highest_filled": -5.85, "lowest_empty": -2.11}, "HSE06-D3(BJ)": {"highest_filled": -6.36, "lowest_empty": -1.7}}, "dipole_e_Å": -0.17}, {"state": "the leaving gas", "is": "a molecule of CO", "bonded_neighbours_Å": {"C127": "O128 1.13"}, "bader_charges_e": {"C127": 1.21}, "homo_lumo_gap_eV": {"r²SCAN+rVV10": 7.82, "HSE06-D3(BJ)": 9.19}}], "vibrations_at_its_top": {"method": "r²SCAN+rVV10, harmonic, with imaginary wavenumbers written as negative", "moving_atoms": "C7H6O3Ru", "zero_point_energy_less_the_reactants_eV": -0.07, "wavenumbers_per_cm": [3224, 3218, 3205, 3127, 3121, 3113, 2188, 2044, 1986, 1503, 1499, 1482, 1383, 1349, 1050, 1042, 1010, 967, 958, 899, 859, 835, 807, 772, 751, 584, 563, 514, 505, 494, 472, 465, 438, 414, 341, 304, 121, 111, 107, 100, 87, 66, 61, 51, 45, 41, 34, 33, 29, 22, -27]}, "positions_Å": {"saddle 2": "Si75 1.17 8.55 14.29; Si79 -0.71 6.64 14.99; O80 0.09 8.04 15.37; Ru114 1.38 9.39 17.89; C115 3.61 9.62 18.11; C116 2.82 10.69 18.60; C117 1.97 10.29 19.71; C118 2.13 11.51 17.66; H119 4.10 9.73 17.15; H120 4.06 8.93 18.81; H121 1.26 11.01 20.10; H122 2.37 9.60 20.44; H123 1.45 12.27 18.03; H124 2.58 11.70 16.70; C125 1.27 7.63 18.55; O126 1.24 6.61 19.09; C127 2.74 14.49 15.18; O128 3.62 15.15 14.95; C129 -0.48 9.71 17.96; O130 -1.61 9.92 18.07", "the surface after the step": "Si75 1.17 8.54 14.33; Si79 -0.71 6.58 14.99; O80 0.10 7.98 15.44; Ru114 -0.40 8.62 17.64; C115 1.52 7.80 18.49; C116 1.16 9.12 18.90; C117 -0.05 9.17 19.68; C118 1.24 10.15 17.92; H119 2.30 7.69 17.74; H120 1.40 6.99 19.19; H121 -0.45 10.13 19.96; H122 -0.24 8.37 20.39; H123 0.88 11.14 18.18; H124 2.02 10.11 17.17; C125 -1.56 7.20 18.05; O126 -2.29 6.38 18.42; C129 -1.82 9.82 17.36; O130 -2.67 10.59 17.36"}, "notes_on_the_results": {"doubts": ["At saddle 2 none of the step's own bonds is clearly forming or breaking: each is either well beyond a bond's length or little changed by the unstable mode, in which H119 moves most. So it's either a very loose saddle or that of another motion on the way, such as a group's turning. Values that rest on it are this path's, and a better path may lie lower."]}}, {"sort": "a reaction in which the face's Si–C bond parts", "equation": "Ru(tmm)(CO)₃ → RuC₇H₆O₃(CH₃)*, with what it took from the face in brackets", "reacting_bonds": {"where_the_path's_search_began": "as in a pose that reacted while it was relaxed", "bonds_to_form": ["O126–Si72", "C125–C110"], "bonds_to_break": ["Si72–C110"]}, "outcome": "One saddle was found on the path.", "doubts": ["Some of these results are doubtful; see the notes after them."], "values": [{"quantity": "barrier, from the bound molecule to the highest saddle", "eV": {"r²SCAN+rVV10": 3.53, "HSE06-D3(BJ)": 3.63, "optB88-vdW": 3.48, "rev-vdW-DF2": 3.39, "ωB97M-V": 3.86, "r²SCAN+rVV10 in VASP": 3.54}, "agreement": "The slab's 5 methods with dispersion span 0.47 eV, or 13% of r²SCAN+rVV10's value."}, {"quantity": "energy of the highest saddle, from the reactants apart", "eV": {"r²SCAN+rVV10": 2.99, "HSE06-D3(BJ)": 3.0, "optB88-vdW": 2.77, "rev-vdW-DF2": 2.91, "ωB97M-V": 3.28, "r²SCAN+rVV10 in VASP": 2.99}, "agreement": "The slab's 5 methods with dispersion agree on the sign, and span 0.51 eV, or 17% of r²SCAN+rVV10's value."}, {"quantity": "reaction energy with all the products on the surface, from the reactants apart", "eV": {"r²SCAN+rVV10": 0.06, "HSE06-D3(BJ)": 0.02, "optB88-vdW": -0.08, "rev-vdW-DF2": 0.14, "ωB97M-V": 0.2, "r²SCAN+rVV10 in VASP": 0.05}, "agreement": "The slab's 5 methods with dispersion disagree on the sign, and span 0.28 eV, about a value near zero."}], "notes": ["Where two minima follow each other on the path, the saddle between them wasn't located. They can differ in conformation or in bonding."], "states": [{"state": "the saddle", "is": "a saddle", "energy_eV": 2.99, "lengths_Å": {"O126–Si72": 3.04, "C125–C110": 1.57, "Si72–C110": 2.31}, "angles_deg": {"C110–Si72–O126": 48, "Si72–C110–C125": 114}, "imaginary_wavenumber_per_cm": 80, "bonded_neighbours_Å": {"Si72": "O60 1.61, O70 1.61, C98 1.82, C110 2.31", "C110": "H111 1.09, H112 1.11, H113 1.11, C125 1.57, Si72 2.31", "C125": "O126 1.23, C110 1.57, Ru114 2.03", "O126": "C125 1.23"}, "bader_charges_e": {"Si72": 3.04, "C110": -0.21, "C125": 0.85, "O126": -1.22, "sum over the atoms from the gas": -0.59}, "gap_eV": {"r²SCAN+rVV10": 2.88, "HSE06-D3(BJ)": 3.52}, "dipole_e_Å": -0.98}, {"state": "the path's end", "is": "a minimum", "energy_eV": 0.06, "lengths_Å": {"O126–Si72": 1.66, "C125–C110": 1.49, "Si72–C110": 3.28}, "bonded_neighbours_Å": {"Si72": "O60 1.62, O70 1.63, O126 1.66, C98 1.83", "C110": "H111 1.09, H113 1.09, H112 1.10, C125 1.49", "C125": "O126 1.33, C110 1.49, Ru114 1.97", "O126": "C125 1.33, Si72 1.66"}, "bader_charges_e": {"Si72": 3.25, "C110": -0.01, "C125": 0.51, "O126": -1.44, "sum over the atoms from the gas": -0.97}, "gap_eV": {"r²SCAN+rVV10": 2.95, "HSE06-D3(BJ)": 3.75}, "dipole_e_Å": -0.56}], "notes_on_the_results": {"doubts": ["At the saddle none of the step's own bonds is clearly forming or breaking: each is either well beyond a bond's length or little changed by the unstable mode, in which H113 moves most. So it's either a very loose saddle or that of another motion on the way, such as a group's turning. Values that rest on it are this path's, and a better path may lie lower."]}}], "rates": {"about": "Rates are by transition-state theory, from each named method's energies on r²SCAN+rVV10's structures, with a value for each temperature. The spread is the range of the methods' logarithms. rev-vdW-DF2 and optB88-vdW are close kin, so their agreement shows little. Gases are ideal, with their translation, rigid rotation, symmetry number and spin. Calculated vibrations are r²SCAN+rVV10's harmonic ones, of the whole molecule and of the surface's light atoms that it engages. A small imaginary one counts as real, and any under 50 cm⁻¹ is raised to that. Estimated vibrations come from a rule of ours, which turns a gas's rigid motions into soft vibrations and is fitted to calculated ones, so their prefactors are only typical ones. On 919 calculated states, most of them outside that fit, it misses the free energy's thermal part by 12% on average (about 13-fold in a rate at 280 °C), and by far more with bulky ligands, so it's shifted to match a like calculated state where there is one. Every site is taken to cover 0.2 nm², to match the calculated one, to ignore its neighbours and to trap each molecule that strikes it while it's empty. Desorption follows from that by detailed balance. “At once” marks a constant over kT/h, about 10¹³ s⁻¹, where this theory fails and no spread is given. A reaction's rate is how fast an unreacted site is converted for good, if that were its only reaction. A product can fall back until its by-product leaves, or until a further step uses it up, which is assumed to take a second. Only the time that a site spends unreacted is counted, so a rate can exceed that step's. The rate includes the wait for a molecule, so it can't exceed the collisions, and methods that all reach that limit may still differ on the barrier. Tunnelling, other conformers and a weakly bound molecule's free gliding are left out, so the spread isn't the whole error. These are single steps on an ideal face, and not rates of growth.", "celsius": [150, 250, 350, 450], "gas_pressure_Pa": 10, "log10_collisions_with_a_site_per_second": [4.2, 4.2, 4.1, 4.1], "the_whole_molecule": {"vibrations": "calculated", "entropy_of_adsorption_J_per_mol_K_at_250_C_and_1_bar": -170, "desorption": {"log10_prefactor_per_second_at_250_C": 16.8, "arrhenius_activation_energy_eV_at_250_C": {"r²SCAN+rVV10": 0.43, "optB88-vdW": 0.6, "HSE06-D3(BJ)": 0.52, "ωB97M-V": 0.47}, "log10_rate_constant_per_second": {"r²SCAN+rVV10": [11.7, 12.7, "at once", "at once"], "rev-vdW-DF2": [12.4, "at once", "at once", "at once"], "optB88-vdW": [9.6, 11.0, 11.9, 12.6], "HSE06-D3(BJ)": [10.6, 11.8, 12.6, 13.2], "ωB97M-V": [11.2, 12.3, 13.0, "at once"], "spread": [2.8, null, null, null]}}, "log10_share_of_sites_taken_if_it_did_not_react": {"r²SCAN+rVV10": [-7.5, -8.5, -9.2, -9.7], "rev-vdW-DF2": [-8.2, -9.1, -9.7, -10.1], "optB88-vdW": [-5.4, -6.8, -7.8, -8.5], "HSE06-D3(BJ)": [-6.4, -7.7, -8.5, -9.1], "ωB97M-V": [-7.0, -8.2, -8.9, -9.4], "spread": [2.8, 2.3, 1.9, 1.6]}}, "reactions": [{"equation": "Ru(tmm)(CO)₃ → Ru(tmm)(CO)₂* + CO", "vibrations": "calculated", "over_its_transition_state_from_the_bound_molecule": {"log10_prefactor_per_second_at_250_C": 14.8, "arrhenius_activation_energy_eV_at_250_C": {"r²SCAN+rVV10": 1.9, "rev-vdW-DF2": 1.83, "optB88-vdW": 1.74, "HSE06-D3(BJ)": 1.79, "ωB97M-V": 1.61}, "log10_rate_constant_per_second": {"r²SCAN+rVV10": [-7.8, -3.5, -0.5, 1.6], "rev-vdW-DF2": [-7.0, -2.8, 0.0, 2.1], "optB88-vdW": [-5.9, -1.9, 0.8, 2.7], "HSE06-D3(BJ)": [-6.5, -2.4, 0.3, 2.3], "ωB97M-V": [-4.4, -0.7, 1.8, 3.6], "spread": [3.4, 2.8, 2.3, 2.0]}}, "log10_reverse_rate_constant_per_second": {"r²SCAN+rVV10": [7.7, 8.7, 9.4, 9.9], "rev-vdW-DF2": [8.5, 9.3, 9.9, 10.3], "optB88-vdW": [8.4, 9.3, 9.9, 10.3], "HSE06-D3(BJ)": [8.4, 9.3, 9.9, 10.3], "ωB97M-V": [7.5, 8.6, 9.3, 9.8], "spread": [1.0, 0.7, 0.6, 0.5]}, "desorption_of_its_by_product": {"log10_prefactor_per_second_at_250_C": 13.5, "arrhenius_activation_energy_eV_at_250_C": {"r²SCAN+rVV10": 0.12, "rev-vdW-DF2": 0.12, "optB88-vdW": 0.22, "HSE06-D3(BJ)": 0.17, "ωB97M-V": 0.14}, "log10_rate_constant_per_second": {"r²SCAN+rVV10": [12.1, 12.4, 12.5, 12.6], "rev-vdW-DF2": [12.1, 12.4, 12.5, 12.7], "optB88-vdW": [10.9, 11.5, 11.8, 12.0], "HSE06-D3(BJ)": [11.5, 11.9, 12.2, 12.3], "ωB97M-V": [11.9, 12.2, 12.4, 12.5], "spread": [1.2, 0.9, 0.7, 0.7]}}, "log10_chance_that_a_colliding_molecule_reacts_before_it_leaves": {"r²SCAN+rVV10": [-19.5, -16.2, -13.9, -12.2], "rev-vdW-DF2": [-19.4, -16.1, -13.8, -12.1], "optB88-vdW": [-15.5, -12.9, -11.2, -9.9], "HSE06-D3(BJ)": [-17.1, -14.3, -12.3, -10.8], "ωB97M-V": [-15.6, -13.0, -11.3, -9.9], "spread": [4.0, 3.3, 2.7, 2.3]}, "log10_rate_per_site_per_second_if_it_were_the_only_reaction": {"r²SCAN+rVV10": [-15.2, -12.0, -9.7, -8.1], "rev-vdW-DF2": [-15.2, -11.9, -9.7, -8.0], "optB88-vdW": [-11.3, -8.8, -7.0, -5.8], "HSE06-D3(BJ)": [-12.9, -10.1, -8.1, -6.7], "ωB97M-V": [-11.4, -8.9, -7.1, -5.8], "spread": [3.9, 3.2, 2.7, 2.3]}}, {"equation": "Ru(tmm)(CO)₃ → RuC₇H₆O₃(CH₃)*, with what it took from the face in brackets", "vibrations": "calculated and estimated", "over_its_transition_state_from_the_bound_molecule": {"log10_prefactor_per_second_at_250_C": 14.8, "log10_rate_constant_per_second": {"r²SCAN+rVV10": [-27.0, -19.0, -13.6, -9.7], "rev-vdW-DF2": [-25.3, -17.6, -12.4, -8.7], "optB88-vdW": [-26.4, -18.5, -13.2, -9.3], "HSE06-D3(BJ)": [-28.1, -19.9, -14.3, -10.3], "ωB97M-V": [-30.9, -22.1, -16.2, -11.9], "spread": [5.6, 4.5, 3.8, 3.2]}}, "log10_rate_per_site_per_second_if_it_were_the_only_reaction": {"r²SCAN+rVV10": [-34.5, -27.5, -22.8, -19.3], "rev-vdW-DF2": [-33.5, -26.7, -22.1, -18.7], "optB88-vdW": [-31.8, -25.4, -21.0, -17.8], "HSE06-D3(BJ)": [-34.5, -27.6, -22.8, -19.4], "ωB97M-V": [-37.9, -30.3, -25.1, -21.3], "spread": [6.1, 4.9, 4.1, 3.5]}}]}, "run_times": ["relaxations with a learned potential, and not DFT, 2 runs (130 atoms): 2 to 49 s each on one shared H100.", "anneals by molecular dynamics, and relaxations with a learned potential, and not DFT, 3 runs (128 to 130 atoms): 34 to 68 s each on one shared H100.", "search for poses with the learned potential PET-MAD-S 1.6.0 and D3 (130 atoms): 2,346 s on 16 vCPUs (AMD EPYC).", "r²SCAN+rVV10 relaxation in our DFT code, with the learned potential PET-MAD choosing the steps, 13 runs (113 to 130 atoms): 48 to 329 s each on 16 vCPUs (AMD EPYC, Intel Xeon).", "r²SCAN+rVV10 single point in our DFT code, with a search for lower electronic states, 17 runs (113 to 130 atoms): 47 to 440 s each on 16 vCPUs (AMD EPYC, Intel Xeon).", "r²SCAN+rVV10 relaxation of a molecule in our DFT code, with the learned potential PET-MAD choosing the steps, 2 runs (2 to 17 atoms): 21 to 42 s each on 8 vCPUs (AMD EPYC).", "r²SCAN+rVV10 single point of a molecule in our DFT code, with a search for lower electronic states, 2 runs (2 to 17 atoms): 20 to 45 s each on 8 vCPUs (AMD EPYC).", "search for the step's paths with the learned potential PET-MAD and D3(BJ) (130 atoms): 4,157 s on 16 vCPUs (AMD EPYC).", "first guesses at the step's saddles with the learned potential PET-MAD and D3(BJ) (130 atoms): 491 s on 16 vCPUs (Intel Xeon).", "searches for saddles and their ends with a learned potential, and not DFT, 3 runs (130 atoms): 62 to 297 s each on one shared H100.", "checks of the proposed structures with the learned potential PET-MAD and D3(BJ) (130 atoms): 451 s on 8 vCPUs (AMD EPYC).", "r²SCAN+rVV10 search for saddles and their ends in our DFT code, with the learned potential PET-MAD choosing the steps, 2 runs (130 atoms): 730 to 1,079 s each on 32 vCPUs (AMD EPYC).", "rev-vdW-DF2 single point of a molecule in our DFT code, with a search for lower electronic states, 2 runs (2 to 17 atoms): 11 to 36 s each on 8 vCPUs (AMD EPYC).", "optB88-vdW single point of a molecule in our DFT code, with a search for lower electronic states, 2 runs (2 to 17 atoms): 11 to 38 s each on 8 vCPUs (AMD EPYC).", "HSE06-D3(BJ) single point of a molecule in our DFT code, with a search for lower electronic states (17 atoms): 16 s on one H200.", "ωB97M-V single point of a molecule in our DFT code, with a search for lower electronic states (17 atoms): 24 s on one H200.", "HSE06-D3(BJ) single point of a molecule in our DFT code, with a search for lower electronic states (2 atoms): 20 s on 8 vCPUs (AMD EPYC).", "ωB97M-V single point of a molecule in our DFT code, with a search for lower electronic states (2 atoms): 27 s on 8 vCPUs (AMD EPYC).", "rev-vdW-DF2 single point in our DFT code, with a search for lower electronic states, 2 runs (113 to 130 atoms): 35 to 104 s each on 16 vCPUs (AMD EPYC, Intel Xeon).", "optB88-vdW single point in our DFT code, with a search for lower electronic states, 2 runs (113 to 130 atoms): 36 to 217 s each on 16 vCPUs (AMD EPYC, Intel Xeon).", "HSE06-D3(BJ) single point in our DFT code, with a search for lower electronic states, 2 runs (113 to 130 atoms): 329 to 429 s each on 16 vCPUs (Intel Xeon).", "ωB97M-V single point in our DFT code, with a search for lower electronic states (113 atoms): 390 s on 16 vCPUs (AMD EPYC).", "rev-vdW-DF2 single points on 5 structures in our DFT code, with a search for lower electronic states (130 atoms): 617 s on 16 vCPUs (Intel Xeon).", "optB88-vdW single points on 5 structures in our DFT code, with a search for lower electronic states (130 atoms): 241 s on 16 vCPUs (AMD EPYC).", "HSE06-D3(BJ) single points on 5 structures in our DFT code, with a search for lower electronic states (130 atoms): 3,323 s on 16 vCPUs (Intel Xeon).", "a run of our DFT code that needed more memory, 3 runs (130 atoms): 813 to 3,387 s each on 16 vCPUs (AMD EPYC).", "ωB97M-V single points on 5 structures in our DFT code, with a search for lower electronic states (130 atoms): 2,540 s on 32 vCPUs (AMD EPYC).", "rev-vdW-DF2 single points on 3 structures in our DFT code, with a search for lower electronic states (130 atoms): 350 s on 16 vCPUs (Intel Xeon).", "optB88-vdW single points on 3 structures in our DFT code, with a search for lower electronic states (130 atoms): 192 s on 16 vCPUs (AMD EPYC).", "HSE06-D3(BJ) single points on 3 structures in our DFT code, with a search for lower electronic states (130 atoms): 675 s on 16 vCPUs (AMD EPYC).", "ωB97M-V single points on 3 structures in our DFT code, with a search for lower electronic states (130 atoms): 3,708 s on 32 vCPUs (Intel Xeon).", "r²SCAN+rVV10 force constants by finite differences in our DFT code, 9 runs (113 to 130 atoms): 82 to 1,503 s each on 16 vCPUs (AMD EPYC, Intel Xeon).", "r²SCAN+rVV10 force constants by finite differences in our DFT code, 2 runs (2 to 17 atoms): 105 to 810 s each on 8 vCPUs (AMD EPYC, Intel Xeon).", "ωB97M-V single point in our DFT code, with a search for lower electronic states (130 atoms): 565 s on 32 vCPUs (Intel Xeon)."]}